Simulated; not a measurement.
{"formula": "Y6Se3S2", "space_group": "R-3m", "property": "orbital make-up of the electronic states", "method": {"name": "r²SCAN+rVV10, with Löwdin's projections of the states", "program": "our DFT code", "known_error": "In our tests on 61 crystals, our DFT code and VASP agreed within 0.05 eV on a centre and 1 point on a share nine times in ten, but another choice of orbitals often changes a share by 10 to 60% of itself, and typically moves a centre by 0.1 eV, or by 0.3 for an early metal's d and 0.7 for a metal's p."}, "notes": ["Our DFT code projects the states on free atoms' orbitals, made orthogonal by Löwdin's method, and our own script averages over energy, so counts and shares are approximate.", "A shell's centre is the mean energy of the middle 80% of its filled states, over all its element's atoms, and its marks are the means around their 10% and 90% points. Its count includes its share of the bonds, so a formally empty shell has one too.", "Energies are from the Fermi level, and states are counted down to −17 eV. A shell may have gaps between its marks, so its centre is a mean and needn't be a level. Weight in a distant band can pull a mark far out, and the centre too.", "Densities of states are of both spins, and are converged to about 5%, except beside narrow peaks and in dips. Those at the Fermi level are averaged over about 0.1 eV, so beside a steep edge they take in its tail.", "The rest of the states lies in shells that aren't named, such as most elements' outer s, or in no orbital, as between the atoms. Most metals' empty p shells aren't projected on, so their neighbours' counts and shares take in part of that weight.", "The d shell of Y is wide enough to take in part of the neighbours' states, so its weight in the filled states and at the Fermi level can be too high.", "These states are calculated without spin–orbit coupling, which would split Se 4p."], "caution": "The crystal's structure or ground state is in some doubt; see the notes after the results.", "structure": {"cell": {"a": 3.945, "c": 58.487}, "sites": [["Y", "6c", 0, 0, 0.0896], ["Y", "6c", 0, 0, 0.1915], ["Y", "6c", 0, 0, 0.3617], ["Se", "3a", 0, 0, 0], ["Se", "6c", 0, 0, 0.2745], ["S", "6c", 0, 0, 0.4484]], "relaxed_in": "r²SCAN+rVV10", "starting_structure": "a calculated one from the Alexandria database"}, "values": {"filled_shells": {"Y 4d": {"electrons_per_atom": 2.2, "centre_eV": null, "lower_mark_eV": null, "upper_mark_eV": -0.3}, "Se 4p": {"electrons_per_atom": 4.6, "centre_eV": -5.27, "lower_mark_eV": -6.5, "upper_mark_eV": -4.2}, "S 3p": {"electrons_per_atom": 4.6, "centre_eV": -5.45, "lower_mark_eV": -6.3, "upper_mark_eV": -4.7}}, "states_at_the_fermi_level_per_eV_per_atom": 0.45, "mean_states_per_eV_per_atom_in_ranges_from_the_fermi_level": {"−1.5 to 0 eV": 0.42, "−0.3 to 0 eV": 0.39, "0 to 0.3 eV": 0.58, "0 to 1.5 eV": 0.65}, "shares_at_the_fermi_level_percent": {"Y 4d": 80, "Se 4p": 4, "S 3p": 4, "the rest": 13}, "states_at_the_fermi_level_per_eV_per_atom_of_its_element": {"Y 4d": 0.65, "Se 4p": 0.062, "S 3p": 0.087}}, "ground_state": {"method": "r²SCAN+rVV10", "program": "our DFT code", "energy_above_hull_meV_per_atom": 14, "magnetic_order": "none"}, "notes_on_the_results": {"notes": ["Part of Y 4d lies far down, among the s bands, which pull its lower mark down to −10.2 eV, and can pull its centre too, which comes out at −3.29 eV, so neither is given as a value.", "Within 1.5 eV of the Fermi level the density of states, per eV and atom and averaged over about 0.1 eV, is highest (0.89) at the upper end of that range. Within 1.5 eV of the Fermi level it is lowest (0.26) at −1.45 eV.", "The remaining notes are on the crystal's structure and ground state.", "Another structure of this formula, one built by analogy with a form of Y₆C₃S₂, in space group C2/m, lies 7 meV per atom below the crystal."]}, "run_times": {"this_property": ["Our DFT code, r²SCAN+rVV10 single point with density of states (11 atoms, 10×10×10 k-mesh, 19×19×19 k-mesh for the density of states): 77 s on 16 vCPUs (AMD EPYC)."]}}